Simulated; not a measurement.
{"formula": "SrCaSi3", "space_group": "Cmcm", "property": "plasma frequency and Fermi velocity", "method": {"name": "r²SCAN", "program": "The DFT code and BoltzTraP2 26.3.1", "known_error": "In our tests on 28 metals, its plasma frequencies missed the measured ones by 13% in the median and were mostly too high, most of all in the magnets Fe and FeSn, at 1.7 and 2.6 times the measured."}, "notes": ["BoltzTraP2 interpolated the bands from 424 irreducible k-points. The sums over the Fermi surface are at 300 K, without spin–orbit coupling. The plasma frequency is Drude's, unscreened. All electrons are taken to have one mean free path λ, which isn't calculated. Correlations that make electrons heavier are left out."], "values": {"plasma_frequency_eV": 3.46, "rms_fermi_velocity_1e5_m_per_s": 5.26, "resistivity_times_mean_free_path_1e-16_ohm_m2": 23.4, "lowest_plasma_frequency_eV": 1.93, "highest_plasma_frequency_eV": 5.22, "resistivity_times_mean_free_path_along_best_axis_1e-16_ohm_m2": 10.6, "resistivity_times_mean_free_path_along_worst_axis_1e-16_ohm_m2": 74.0}, "structure": {"cell": {"a": 4.671, "b": 25.048, "c": 3.949}, "sites": [["Sr", "4c", 0, 0.0732, 0.25], ["Ca", "4c", 0, 0.7973, 0.25], ["Si", "4c", 0, 0.3789, 0.25], ["Si", "4c", 0, 0.4751, 0.25], ["Si", "4c", 0, 0.6755, 0.25]], "relaxed_in": "r²SCAN", "starting_structure": "a calculated one from the Alexandria database"}, "ground_state": {"method": "r²SCAN", "program": "dft", "energy_above_hull_meV_per_atom": 25, "magnetic_order": "none"}, "notes_on_the_results": {"notes": ["The plasma frequency is 5.22 eV along c, 2.20 along a and 1.93 along b, with a root mean square of 3.46. On their own k-mesh, these sums have 0.38 states per eV and atom at the Fermi level.", "The resistivity times λ is 10.6 × 10⁻¹⁶ Ω m² along c, 48.4 along a and 74.0 along b, with a harmonic mean of 23.4."]}, "run_times": {"this_property": ["r²SCAN single point with band energies, 5 runs (10 atoms, 200 k-points): from 7 s (bands at 77 k-points) to 13 s (bands at 424 k-points) on 16 vCPUs (AMD EPYC), summing to 55 s.", "BoltzTraP2, band interpolation and Boltzmann transport, 3 runs (10 atoms, 6 bands): from 3 s (77 irreducible k-points) to 4 s (424 irreducible k-points) on 4 vCPUs (AMD EPYC), summing to 10 s.", "Together these used 15 vCPU-minutes."]}}